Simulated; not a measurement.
{"formula": "CuAu6Al", "space_group": "Cmmm", "property": "Bader charges", "method": {"name": "r²SCAN, with Bader's analysis of the density", "program": "our DFT code", "known_error": "In our tests on over 100 crystals, our DFT code's and VASP's mean charges of an element differed by 0.01 e in the median, and by about 0.3 e at most, in perchlorates, where our DFT code's match a calculation with all the electrons."}, "notes": ["Sites are numbered by element in the order of the structure's list, and are given only where an element's atoms differ by 0.05 e or more.", "A Bader charge is not an oxidation state: in a salt it's usually smaller, and in an alloy it also counts how the atoms share the space.", "Our own script averages the atoms' charges, and gives any maximum of the density on a bond between two like atoms of a non-metal or metalloid to those atoms.", "Electrons between the atoms, as in an electride, count as an atom's unless the density has a maximum there.", "The values leave out spin–orbit coupling."], "values": {"mean_charges_e": {"Cu": 0.4, "Au": -0.38, "Al": 1.91}, "charges_of_unlike_sites_e": {"Au1": -0.47, "Au2": -0.52, "Au3": -0.16}, "mean_basin_volumes_Å3": {"Cu": 11.3, "Au": 19.0, "Al": 6.8}}, "structure": {"cell": {"a": 7.824, "b": 7.832, "c": 4.318}, "sites": [["Cu", "2a", 0, 0, 0], ["Au", "4e", 0.25, 0.25, 0], ["Au", "4h", 0.3081, 0, 0.5], ["Au", "4j", 0, 0.1904, 0.5], ["Al", "2b", 0.5, 0, 0]], "relaxed_in": "r²SCAN", "starting_structure": "a calculated one from the Alexandria database"}, "ground_state": {"method": "r²SCAN", "program": "our DFT code", "energy_above_hull_meV_per_atom": 48, "magnetic_order": "none"}, "notes_on_the_results": {"notes": ["The remaining notes are on the crystal's structure and ground state.", "The crystal lies 48 meV per atom above another structure of this formula, one built by analogy with a form of CuAu₆Ga, in space group I4/mmm."]}, "run_times": {"this_property": ["Our DFT code, r²SCAN single point with Bader charges (8 atoms, 700 k-points): 43 s on 4 vCPUs (Intel Xeon)."]}}